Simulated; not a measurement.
{"formula": "BiMg2AlO6", "space_group": "R3", "property": "infrared spectrum", "method": {"name": "r²SCAN, from the harmonic vibrations at Γ and the Born charges", "program": "dft", "known_error": "In our tests of r²SCAN on 200 measured infrared and Raman lines of 41 crystals, half of the frequencies were within 1.6% and nine in ten within 7%, soft ones worst, but no intensity was compared with a measurement."}, "notes": ["By symmetry, the optical modes are 9A + 9E, seen in both Raman and infrared spectra.", "Only a few kinds of bond are examined in naming a mode's motion, so it may also stretch others.", "The lines are at their harmonic, transverse frequencies. Stability away from Γ wasn't calculated. Intensities are areas, averaged over directions and for a mole of the formula as it's written. A relative one has the largest as 100. Brackets give the direction of the field that is absorbed. Only the main shares of the kinetic energy are given.", "r²SCAN can greatly overstate the polar distortion of a salt of Pb or Bi, and the frequencies and the static permittivity may then be well off.", "The values leave out spin–orbit coupling.", "The remaining notes are on the crystal's structure and ground state.", "The gap in r²SCAN is typically 20 to 30% too narrow, by our tests."], "structure": {"cell": {"a": 5.16, "c": 13.778}, "sites": [["Bi", "3a", 0, 0, 0], ["Mg", "3a", 0, 0, 0.2084], ["Mg", "3a", 0, 0, 0.7125], ["Al", "3a", 0, 0, 0.5014], ["O", "9b", 0.0078, 0.641, 0.7715], ["O", "9b", 0.0443, 0.3807, 0.2651]], "relaxed_in": "r²SCAN", "starting_structure": "a calculated one from the Alexandria database"}, "values": {"infrared_active_lines": 18, "strongest_line_cm-1": 484, "its_intensity_km_per_mol": 1654, "total_intensity_km_per_mol": 7348, "highest_polar_longitudinal_frequency_cm-1": 704, "lines": [{"frequency_cm-1": 200, "symmetry": "A (∥ c)", "relative_intensity": 7, "raman_active": true, "kinetic_energy": "Mg 37%, Bi 32%, O 25%"}, {"frequency_cm-1": 237, "symmetry": "E (⊥ c)", "relative_intensity": 9, "raman_active": true, "kinetic_energy": "Bi 37%, O 28%, Mg 25%"}, {"frequency_cm-1": 295, "symmetry": "E (⊥ c)", "relative_intensity": 5, "raman_active": true, "kinetic_energy": "O 95%"}, {"frequency_cm-1": 306, "symmetry": "A (∥ c)", "relative_intensity": 71, "raman_active": true, "kinetic_energy": "O 60%, Mg 31%", "motion": "stretches Mg–O"}, {"frequency_cm-1": 312, "symmetry": "E (⊥ c)", "relative_intensity": 19, "raman_active": true, "kinetic_energy": "O 66%, Mg 31%", "motion": "stretches Mg–O"}, {"frequency_cm-1": 320, "symmetry": "A (∥ c)", "relative_intensity": 0, "raman_active": true, "kinetic_energy": "Mg 69%, Al 22%"}, {"frequency_cm-1": 349, "symmetry": "E (⊥ c)", "relative_intensity": 5, "raman_active": true, "kinetic_energy": "Mg 62%, O 23%"}, {"frequency_cm-1": 395, "symmetry": "E (⊥ c)", "relative_intensity": 50, "raman_active": true, "kinetic_energy": "Al 46%, O 39%", "motion": "stretches Al–O"}, {"frequency_cm-1": 417, "symmetry": "A (∥ c)", "relative_intensity": 18, "raman_active": true, "kinetic_energy": "Al 52%, Mg 30%", "motion": "stretches Al–O"}, {"frequency_cm-1": 427, "symmetry": "A (∥ c)", "relative_intensity": 1, "raman_active": true, "kinetic_energy": "O 88%"}, {"frequency_cm-1": 441, "symmetry": "E (⊥ c)", "relative_intensity": 74, "raman_active": true, "kinetic_energy": "O 58%, Mg 38%", "motion": "stretches Mg–O"}, {"frequency_cm-1": 460, "symmetry": "A (∥ c)", "relative_intensity": 24, "raman_active": true, "kinetic_energy": "O 90%", "motion": "stretches Mg–O"}, {"frequency_cm-1": 484, "symmetry": "E (⊥ c)", "relative_intensity": 100, "raman_active": true, "kinetic_energy": "O 74%", "motion": "stretches Mg–O"}, {"frequency_cm-1": 533, "symmetry": "A (∥ c)", "relative_intensity": 5, "raman_active": true, "kinetic_energy": "O 97%", "motion": "stretches Mg–O"}, {"frequency_cm-1": 534, "symmetry": "E (⊥ c)", "relative_intensity": 21, "raman_active": true, "kinetic_energy": "O 94%"}, {"frequency_cm-1": 561, "symmetry": "A (∥ c)", "relative_intensity": 26, "raman_active": true, "kinetic_energy": "O 97%", "motion": "stretches Al–O"}, {"frequency_cm-1": 636, "symmetry": "E (⊥ c)", "relative_intensity": 9, "raman_active": true, "kinetic_energy": "O 97%"}, {"frequency_cm-1": 660, "symmetry": "A (∥ c)", "relative_intensity": 0, "raman_active": true, "kinetic_energy": "O 99%"}]}, "ground_state": {"method": "r²SCAN", "program": "dft", "energy_above_hull_meV_per_atom": 50, "magnetic_order": "none"}, "notes_on_the_results": {"notes": ["The Born charges, as means over directions and each element's atoms, are 4.38 for Bi, 2.05 for Mg, 3.55 for Al and −2.01 for O. A line's dipole needn't follow from the mean Born charges, since their principal values run from −2.55 to −1.52 for O."]}, "run_times": {"this_property": ["r²SCAN DFPT Γ-point phonons, permittivity and Born charges with their ground state (10 atoms, 162 k-points, further k-points of its own for the field's response): 25 s on 16 vCPUs (Intel Xeon)."]}}